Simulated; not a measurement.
{"formula": "YbRhO3", "space_group": "Cmcm", "property": "orbital make-up of the electronic states", "method": {"name": "r²SCAN, with Löwdin's projections of the states", "program": "our DFT code", "known_error": "In our tests on 61 crystals, our DFT code and VASP agreed within 0.05 eV on a centre and 1 point on a share nine times in ten, but another choice of orbitals often changes a share by 10 to 60% of itself, and typically moves a centre by 0.1 eV, or by 0.3 for an early metal's d and 0.7 for a metal's p."}, "notes": ["Our DFT code projects the states on free atoms' orbitals, made orthogonal by Löwdin's method, and our own script averages over energy, so counts and shares are approximate.", "A shell's centre is the mean energy of the middle 80% of its filled states, over all its element's atoms, and its marks are the means around their 10% and 90% points. Its count includes its share of the bonds, so a formally empty shell has one too.", "What a shell has below the lowest energy that is counted, as in the 2s bands of N, O and F, is left out, so its count can be short.", "Energies are from the Fermi level, and states are counted down to −12 eV. A shell may have gaps between its marks, so its centre is a mean and needn't be a level. Weight in a distant band can pull a mark far out, and the centre too.", "Densities of states are of both spins, and are converged to about 5%, except beside narrow peaks and in dips. Those at the Fermi level are averaged over about 0.1 eV, so beside a steep edge they take in its tail.", "The rest of the states lies in shells that aren't named, such as most elements' outer s, or in no orbital, as between the atoms. Most metals' empty p shells aren't projected on, so their neighbours' counts and shares take in part of that weight.", "The d shell of Yb is wide enough to take in part of the neighbours' states, so its weight in the filled states and at the Fermi level can be too high.", "These states are calculated without spin–orbit coupling, which would split Yb 4f.", "The remaining notes are on the crystal's structure and ground state.", "r²SCAN binds trivalent Yb too weakly, by about 0.6 eV for each Yb atom beyond its usual error, and divalent YbCl₂ by 0.4, in our tests against measurement. It also puts Yb's filled 4f levels too high, which narrows the gap of a compound of divalent Yb or closes it.", "r²SCAN can give a metal moments that are too large, or that the real one lacks, and can choose the wrong order."], "caution": "The crystal's structure or ground state is in some doubt; see the notes after the results.", "values": {"filled_shells": {"Yb 5d": {"electrons_per_atom": 1.1, "centre_eV": -4.65, "lower_mark_eV": -6.6, "upper_mark_eV": -1.7}, "Yb 4f": {"electrons_per_atom": 13.1, "centre_eV": -1.83, "lower_mark_eV": -2.8, "upper_mark_eV": -1.0}, "Rh 4d": {"electrons_per_atom": 7.3, "centre_eV": -2.76, "lower_mark_eV": -6.2, "upper_mark_eV": -0.4}, "O 2p": {"electrons_per_atom": 4.9, "centre_eV": -4.14, "lower_mark_eV": -6.3, "upper_mark_eV": -1.3}}, "states_at_the_fermi_level_per_eV_per_atom": 0.56, "mean_states_per_eV_per_atom_in_ranges_from_the_fermi_level": {"−1.5 to 0 eV": 1.14, "−0.3 to 0 eV": 0.55, "0 to 0.3 eV": 0.67, "0 to 1.5 eV": 0.13}, "shares_at_the_fermi_level_percent": {"Yb 4f": 68, "Rh 4d": 18, "O 2p": 12, "Yb 5d": 1, "the rest": 1}, "states_at_the_fermi_level_per_eV_per_atom_of_its_element": {"Yb 5d": 0.027, "Yb 4f": 1.9, "Rh 4d": 0.52, "O 2p": 0.11}}, "structure": {"cell": {"a": 3.166, "b": 9.566, "c": 7.209}, "sites": [["Yb", "4c", 0, 0.2492, 0.25], ["Rh", "4a", 0, 0, 0], ["O", "4c", 0, 0.9088, 0.25], ["O", "8f", 0, 0.3646, 0.5515]], "relaxed_in": "r²SCAN", "starting_structure": "a calculated one from the Open Quantum Materials Database"}, "ground_state": {"method": "r²SCAN", "program": "our DFT code", "energy_above_hull_meV_per_atom": 23, "magnetic_order": "antiferromagnetic", "kind_of_order_is_decided_in_this_method": false}, "notes_on_the_results": {"notes": ["Within 1.5 eV of the Fermi level the density of states, per eV and atom and averaged over about 0.1 eV, is highest (2.41) at −1.00 eV. It stays above half of that from −1.18 to −0.78 eV. Unaveraged, it is under 0.002, as in a gap or a very light band, from about +0.18 to +1.63 eV.", "The remaining notes are on the crystal's structure and ground state.", "The crystal lies 23 meV per atom above another structure of this formula, one built by analogy with a form of TmRhO₃, in space group Pnma.", "The magnetic order is undecided, since the states that were compared may fill their orbitals differently.", "With an open 4f shell on Yb, the crystal may really have a gap: in our tests r²SCAN left none in NaYbS₂, to which HSE06 gave 2.2 eV."]}, "run_times": {"this_property": ["Our DFT code, r²SCAN single point with density of states, 2 runs (20 atoms, 1,323-point k-mesh for the density of states, spin-polarised): 2.1 min (220 k-points) and 6.6 min (816 k-points) on 16 vCPUs (Intel Xeon)."]}}